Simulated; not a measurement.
{"material": "amorphous SiO₂/largely crystalline HfO₂ with an oxide layer of 50% B and 50% Ca, at 10.9×10¹⁴ cations/cm²", "family": "thinner and thicker dipole layers between amorphous silica and largely crystalline hafnia", "design": {"dopant": "B", "codopant": "Ca", "share": 50, "cations": 12}, "added_cations_1e14_per_cm2": {"B": 5.44, "Ca": 5.44}, "method": "Learned potentials made this structure. NEP89 quenched the two films, and PET-MAD relaxed them, and then, with every mass set to 25 u, melted the middle of the stack at 5000 K, held it at 3200 K for 4.5 ps, cooled it to 1400 K in 9 ps and then to 100 K, and relaxed it. r²SCAN at 500 eV (PAW, Γ point, dipole correction) then relaxed it for up to 12 steps, towards 0.12 eV/Å. Atoms tagged 0 stayed where the potentials put them, and those tagged 2 moved as one body. The undoped stacks' and crystalline oxides' values were calculated beforehand in the DFT code, with the same PAW files. A threshold shift is the vacuum step of a blank, which is the same stack with a layer of HfO₂, less this stack's. The blank's layer has as many cations as this one. What HSE06 adds to the blank is taken from a blank with eight. No cell was tested for whether bonds still join the silica to the hafnia.", "check_against_measurements": "At this dose the method failed its check. With La, Al and Y, mean shifts from the blank were 0.37 V off, where predicting no shift gives 0.29, though the three came out in the measured order. From the stack with no layer, which wasn't the check's zero, they were 0.20 V off. The measured values were interpolated or scaled from other doses, and the other elements and quantities are unchecked at this one. No measured shift was compared for B. No measured shift was compared for Ca.", "limits": "There is no silicon channel, gate metal or fixed charge, and the layer was put at the interface by hand. The potentials have no explicit long-range electrostatics. PET-MAD's energies favour large dipoles more than r²SCAN's do, so it probably exaggerates differences between layers. The slab's free faces can set its gap. The melt's height is fixed by an assumed volume for each oxide, which the added thickness mostly repeats.", "note": "This is one small glass. Its step scatters from glass to glass by 0.6 to 1.2 V, depending on the layer, so only the mean of many is a prediction. A state's shares are as the DFT code divides it among the atoms, and another division would give other shares.", "zero_of_the_shifts": "The blank only adds HfO₂ to HfO₂, which should shift nothing, yet its vacuum step lies 0.41 ± 0.05 V from that of the stack with no layer, for an unknown cause. So the zero of these shifts is unsure by about that much, and those from the blank were mostly more negative than the measured ones.", "threshold_shift_of_all_cells_V": {"mean": -0.853, "standard_error": 0.074, "cells": 128, "mean_from_the_stack_with_no_layer": -0.443}, "r2SCAN": {"vacuum_step_hafnia_less_silica_eV": -1.224, "slab_gap_eV": 4.221, "highest_filled_state_shares": {"O": 0.94, "Si": 0.0, "Hf": 0.05, "B": 0.01, "Ca": 0.01}, "lowest_empty_state_shares": {"O": 0.4, "Si": 0.0, "Hf": 0.6, "B": 0.0, "Ca": 0.0}, "threshold_shift_V": 0.524, "largest_force_left_eV_per_angstrom": 0.215, "dopants": {"B": {"effective_coordination_number": 3.13, "oxygen_bond_angstrom": 1.387, "share_of_its_oxygens_on_Si": 0.37, "share_of_its_oxygens_on_Hf": 0.58}, "Ca": {"effective_coordination_number": 5.12, "oxygen_bond_angstrom": 2.36, "share_of_its_oxygens_on_Si": 0.52, "share_of_its_oxygens_on_Hf": 0.56}}, "Si_O_Si_bridges": 40, "oxygens_on_one_Si": 16, "O_O_bonds": 0}, "structure_from_the_learned_potentials": {"cell_angstrom": [10.5, 10.5, 30.0], "elements": "O O O O O O Si Si O Si Si O Si Si O O O Si O O O O O Si O Si O O O O O O Si O O Si Si Si O Si O O O O Si O O O Si O O Si Si Si O Si O O O Si O Si O O O Si O O O Si O O O Hf O Hf O O Hf O O O O O Hf Hf O O O O O O Hf O Hf O O O O Hf O O O O O O Hf Hf Hf Hf O O Hf O O O Hf Hf O O O Hf O O O Hf Hf Hf O Hf O O O Hf Hf O O Hf O O O O O Hf B Ca Ca Ca Ca O O Ca O O O B O Ca O O B O O O O O O B O B B", "tags": "010010110101110000001111100001100101110110010101000011100010001111111111211221122212122212112112111122211112121122222122212122222121121112112111111111111111111111111111111", "positions_angstrom": [[6.141, 8.973, 7.624], [0.289, 3.603, 11.904], [9.391, 1.949, 9.384], [10.166, 5.298, 6.578], [0.615, 7.835, 10.311], [6.963, 2.756, 8.737], [8.32, 3.196, 9.556], [10.202, 0.808, 12.725], [1.742, 6.793, 5.806], [4.368, 9.445, 11.007], [8.683, 5.002, 7.184], [9.258, 0.403, 11.489], [8.205, 10.178, 17.073], [0.091, 10.419, 15.555], [5.403, 3.307, 6.779], [3.148, 7.397, 7.983], [1.824, 9.548, 8.307], [3.17, 6.574, 6.578], [3.683, 3.306, 8.757], [4.172, 9.455, 9.374], [5.991, 9.496, 11.316], [6.988, 9.133, 16.857], [8.271, 7.982, 10.656], [3.017, 3.939, 10.139], [3.634, 8.377, 11.978], [0.199, 6.823, 6.329], [8.494, 9.266, 6.9], [4.538, 7.1, 5.85], [6.724, 8.22, 5.329], [2.719, 2.735, 11.143], [9.658, 2.214, 13.382], [7.877, 6.436, 6.963], [0.592, 8.653, 8.894], [1.608, 4.794, 10.076], [10.077, 9.801, 9.378], [9.06, 0.418, 9.849], [9.733, 7.502, 11.218], [0.936, 5.539, 14.284], [7.638, 0.006, 9.138], [6.78, 8.059, 11.357], [9.974, 7.983, 12.696], [3.407, 5.007, 6.83], [8.854, 4.558, 8.758], [9.816, 5.854, 11.147], [5.357, 8.448, 6.267], [7.412, 4.391, 13.709], [4.016, 9.436, 6.609], [4.057, 4.857, 16.662], [8.147, 7.855, 6.118], [7.968, 3.675, 6.499], [6.979, 1.038, 6.791], [7.304, 10.127, 7.612], [2.864, 1.489, 12.135], [5.382, 5.679, 10.25], [6.221, 6.561, 15.777], [4.506, 4.257, 7.746], [0.11, 7.644, 7.73], [5.345, 5.358, 8.659], [10.404, 4.24, 14.183], [3.329, 9.028, 8.058], [9.567, 7.525, 5.35], [6.842, 2.643, 7.127], [6.451, 5.041, 11.258], [10.057, 3.979, 17.418], [3.734, 0.38, 11.429], [6.921, 3.852, 12.245], [3.977, 5.076, 10.789], [10.003, 10.375, 14.022], [5.725, 7.232, 10.385], [0.714, 5.092, 11.385], [5.459, 2.616, 14.896], [1.334, 0.864, 12.447], [10.314, 3.515, 24.669], [3.074, 9.268, 18.915], [10.377, 10.103, 20.959], [10.312, 10.205, 23.144], [5.063, 9.087, 22.856], [6.76, 7.268, 19.549], [5.062, 6.568, 20.548], [5.062, 6.365, 22.657], [5.063, 3.835, 22.847], [6.811, 3.516, 24.667], [0.102, 6.695, 14.975], [8.562, 9.09, 22.851], [5.137, 0.952, 20.459], [6.812, 4.954, 23.137], [10.315, 6.321, 24.609], [10.31, 1.072, 24.621], [4.559, 2.813, 19.844], [1.562, 9.085, 22.852], [10.39, 5.507, 20.907], [3.36, 5.248, 21.01], [1.562, 7.613, 24.241], [3.249, 0.093, 20.958], [3.286, 4.097, 18.685], [8.564, 3.84, 22.855], [6.739, 10.259, 21.054], [10.088, 1.868, 19.774], [6.783, 5.144, 21.005], [6.203, 7.502, 17.578], [5.07, 1.114, 22.66], [8.563, 6.367, 22.654], [3.31, 8.761, 24.671], [4.639, 0.136, 18.716], [9.31, 8.077, 20.329], [8.452, 10.363, 18.651], [5.992, 4.498, 15.777], [1.563, 2.366, 24.246], [8.584, 6.193, 20.151], [5.062, 7.614, 24.244], [4.483, 8.126, 17.949], [8.026, 3.21, 11.174], [10.315, 4.952, 23.138], [3.313, 6.318, 24.613], [1.567, 6.362, 22.655], [10.311, 8.762, 24.668], [3.312, 10.199, 23.143], [0.708, 2.409, 17.944], [6.812, 6.322, 24.612], [6.813, 8.763, 24.67], [8.564, 1.12, 22.66], [1.448, 1.241, 20.526], [1.564, 3.833, 22.851], [1.56, 9.783, 15.275], [3.314, 3.512, 24.668], [3.314, 4.951, 23.138], [8.562, 7.617, 24.239], [5.064, 2.368, 24.242], [3.315, 1.07, 24.612], [6.375, 3.783, 19.367], [1.559, 1.113, 22.663], [1.112, 8.335, 19.848], [0.136, 1.392, 16.223], [6.813, 10.205, 23.145], [8.489, 0.729, 20.375], [7.991, 4.754, 16.482], [1.979, 5.642, 18.74], [8.563, 2.367, 24.246], [9.575, 9.502, 16.427], [5.995, 3.294, 17.454], [6.817, 1.073, 24.62], [7.005, 2.048, 20.122], [1.846, 3.004, 19.771], [1.723, 6.421, 20.539], [8.86, 4.854, 17.686], [1.637, 8.526, 13.106], [5.504, 1.224, 16.772], [8.335, 6.675, 14.304], [4.761, 7.257, 13.791], [7.746, 1.05, 16.373], [5.67, 2.814, 12.508], [8.87, 2.853, 15.565], [1.454, 5.789, 12.727], [3.023, 8.014, 15.013], [2.07, 8.541, 17.215], [10.281, 3.391, 13.118], [1.716, 0.436, 18.747], [0.7, 6.635, 17.181], [2.467, 2.924, 17.316], [8.218, 4.423, 18.95], [4.938, 2.49, 13.635], [9.176, 6.26, 18.089], [5.029, 5.355, 18.958], [3.65, 1.957, 13.493], [3.488, 7.802, 20.38], [6.827, 7.519, 12.868], [4.347, 5.1, 14.398], [2.306, 8.737, 15.883], [2.102, 5.15, 15.333], [10.416, 8.804, 20.341], [3.476, 5.036, 15.442]]}, "structure_after_r2SCAN": {"cell_angstrom": [10.5, 10.5, 30.0], "elements": "O O O O O O Si Si O Si Si O Si Si O O O Si O O O O O Si O Si O O O O O O Si O O Si Si Si O Si O O O O Si O O O Si O O Si Si Si O Si O O O Si O Si O O O Si O O O Si O O O Hf O Hf O O Hf O O O O O Hf Hf O O O O O O Hf O Hf O O O O Hf O O O O O O Hf Hf Hf Hf O O Hf O O O Hf Hf O O O Hf O O O Hf Hf Hf O Hf O O O Hf Hf O O Hf O O O O O Hf B Ca Ca Ca Ca O O Ca O O O B O Ca O O B O O O O O O B O B B", "tags": "010010110101110000001111100001100101110110010101000011100010001111111111211221122212122212112112111122211112121122222122212122222121121112112111111111111111111111111111111", "positions_angstrom": [[6.141, 8.973, 7.624], [0.138, 3.539, 11.767], [9.391, 1.949, 9.384], [10.166, 5.298, 6.578], [0.631, 7.842, 10.316], [6.963, 2.756, 8.737], [8.325, 3.186, 9.527], [10.198, 0.749, 12.642], [1.742, 6.793, 5.806], [4.392, 9.434, 10.982], [8.683, 5.002, 7.184], [9.181, 0.36, 11.466], [8.53, 9.716, 16.77], [0.389, 10.292, 15.33], [5.403, 3.307, 6.779], [3.148, 7.397, 7.983], [1.824, 9.548, 8.307], [3.17, 6.574, 6.578], [3.683, 3.306, 8.757], [4.172, 9.455, 9.374], [6.016, 9.505, 11.269], [7.668, 8.391, 16.369], [8.292, 8.003, 10.539], [2.975, 3.946, 10.097], [3.683, 8.292, 11.854], [0.199, 6.823, 6.329], [8.494, 9.266, 6.9], [4.538, 7.1, 5.85], [6.724, 8.22, 5.329], [2.7, 2.751, 11.107], [9.651, 2.129, 13.343], [7.877, 6.436, 6.963], [0.592, 8.653, 8.894], [1.533, 4.716, 9.94], [10.077, 9.801, 9.378], [9.054, 0.415, 9.835], [9.703, 7.454, 11.146], [1.021, 5.391, 14.142], [7.638, 0.006, 9.138], [6.829, 8.083, 11.295], [9.928, 7.876, 12.644], [3.407, 5.007, 6.83], [8.854, 4.558, 8.758], [9.772, 5.824, 10.986], [5.357, 8.448, 6.267], [7.368, 4.099, 13.622], [4.016, 9.436, 6.609], [4.264, 4.548, 16.311], [8.147, 7.855, 6.118], [7.968, 3.675, 6.499], [6.979, 1.038, 6.791], [7.304, 10.127, 7.612], [2.814, 1.464, 12.047], [5.34, 5.677, 10.247], [6.196, 6.355, 15.405], [4.506, 4.257, 7.746], [0.11, 7.644, 7.73], [5.345, 5.358, 8.659], [10.392, 4.186, 14.064], [3.329, 9.028, 8.058], [9.567, 7.525, 5.35], [6.842, 2.643, 7.127], [6.321, 4.988, 11.314], [10.247, 3.835, 17.031], [3.71, 0.346, 11.391], [6.816, 3.697, 12.146], [3.879, 5.15, 10.716], [10.127, 10.238, 13.885], [5.77, 7.205, 10.377], [0.628, 5.004, 11.245], [5.514, 2.368, 14.677], [1.285, 0.868, 12.269], [10.634, 3.254, 24.255], [3.464, 9.091, 18.63], [10.728, 9.881, 20.54], [10.632, 9.944, 22.73], [5.382, 8.826, 22.442], [7.125, 7.021, 19.284], [5.375, 6.351, 20.144], [5.382, 6.104, 22.243], [5.383, 3.575, 22.433], [7.13, 3.255, 24.252], [0.363, 6.649, 14.837], [8.882, 8.83, 22.437], [5.48, 0.779, 20.068], [7.132, 4.693, 22.723], [10.635, 6.06, 24.195], [10.63, 0.811, 24.207], [4.904, 2.61, 19.333], [1.881, 8.825, 22.438], [10.731, 5.219, 20.558], [3.69, 4.997, 20.543], [1.881, 7.352, 23.827], [3.592, -0.127, 20.554], [3.565, 3.923, 18.29], [8.883, 3.58, 22.441], [7.036, 10.041, 20.657], [10.361, 1.61, 19.324], [7.042, 4.85, 20.624], [6.526, 7.021, 17.27], [5.39, 0.854, 22.246], [8.882, 6.107, 22.24], [3.629, 8.5, 24.257], [5.01, -0.063, 18.348], [9.69, 7.824, 20.064], [8.651, 9.931, 18.354], [6.206, 4.323, 15.379], [1.882, 2.106, 23.832], [8.905, 5.965, 19.882], [5.382, 7.354, 23.83], [4.961, 7.905, 17.797], [7.974, 3.179, 11.114], [10.634, 4.691, 22.724], [3.633, 6.058, 24.199], [1.887, 6.102, 22.241], [10.63, 8.502, 24.254], [3.632, 9.939, 22.729], [0.942, 2.34, 17.611], [7.131, 6.061, 24.198], [7.132, 8.503, 24.256], [8.883, 0.859, 22.246], [1.757, 1.034, 20.112], [1.884, 3.572, 22.437], [1.855, 9.712, 14.951], [3.633, 3.252, 24.254], [3.633, 4.69, 22.724], [8.881, 7.357, 23.825], [5.384, 2.107, 23.828], [3.635, 0.81, 24.198], [6.735, 3.56, 18.921], [1.878, 0.852, 22.249], [1.424, 8.106, 19.362], [0.312, 1.256, 15.987], [7.132, 9.945, 22.731], [8.795, 0.459, 19.986], [8.195, 4.935, 16.258], [2.265, 5.482, 18.315], [8.883, 2.106, 23.832], [10.054, 9.252, 16.253], [6.591, 3.02, 16.969], [7.137, 0.812, 24.206], [7.349, 1.818, 19.69], [2.114, 2.834, 19.413], [2.032, 6.19, 20.137], [9.165, 4.817, 17.372], [1.682, 8.271, 12.888], [5.728, 1.016, 16.43], [8.512, 7.073, 14.392], [4.873, 6.968, 13.49], [7.941, 0.532, 16.071], [5.574, 2.644, 12.308], [8.87, 2.648, 15.546], [1.432, 5.672, 12.547], [3.192, 7.827, 14.658], [2.568, 8.523, 16.874], [10.219, 3.328, 13.023], [2.096, 0.238, 18.393], [0.965, 6.853, 17.001], [2.724, 2.709, 16.976], [8.546, 4.294, 18.626], [4.884, 2.332, 13.476], [9.584, 6.136, 17.875], [5.433, 5.174, 18.46], [3.56, 1.902, 13.425], [3.766, 7.567, 20.09], [6.953, 7.55, 12.796], [4.47, 4.786, 14.038], [2.63, 8.656, 15.524], [2.261, 4.864, 15.022], [10.765, 8.578, 19.946], [3.628, 4.714, 15.104]]}, "run_times": ["melt and quench of 2 cells with the learned potential PET-MAD, 64 runs (171 atoms): 2,069 to 6,524 s each on 4 vCPUs (AMD EPYC, Intel Xeon).", "r²SCAN relaxation, 128 runs (171 atoms): 123 to 849 s each on 16 vCPUs (AMD EPYC, Intel Xeon).", "HSE06 single point, 4 runs (171 atoms): 473 to 707 s each on 16 vCPUs (AMD EPYC)."]}